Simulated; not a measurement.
{"formula": "Pt8Cu2Au", "space_group": "C2/m", "property": "Bader charges", "method": {"name": "r²SCAN, with Bader's analysis of the density", "program": "our DFT code", "known_error": "In our tests on over 100 crystals, our DFT code's and VASP's mean charges of an element differed by 0.01 e in the median, and by about 0.3 e at most, in perchlorates, where our DFT code's match a calculation with all the electrons."}, "notes": ["Sites are numbered by element in the order of the structure's list, and are given only where an element's atoms differ by 0.05 e or more.", "A Bader charge is not an oxidation state: in a salt it's usually smaller, and in an alloy it also counts how the atoms share the space.", "Our own script averages the atoms' charges, and gives any maximum of the density on a bond between two like atoms of a non-metal or metalloid to those atoms.", "Electrons between the atoms, as in an electride, count as an atom's unless the density has a maximum there.", "The values leave out spin–orbit coupling."], "structure": {"cell": {"a": 14.124, "b": 3.871, "c": 6.201, "beta": 105.3}, "sites": [["Pt", "4i", 0.0973, 0, 0.4566], ["Pt", "4i", 0.184, 0, 0.9112], ["Pt", "4i", 0.3572, 0, 0.8018], ["Pt", "4i", 0.4503, 0, 0.279], ["Cu", "4i", 0.272, 0, 0.3647], ["Au", "2a", 0, 0, 0]], "relaxed_in": "r²SCAN", "starting_structure": "a calculated one from the Alexandria database"}, "values": {"mean_charges_e": {"Pt": -0.12, "Cu": 0.45, "Au": 0.03}, "charges_of_unlike_sites_e": {"Pt1": -0.13, "Pt2": -0.12, "Pt3": -0.14, "Pt4": -0.07}, "mean_basin_volumes_Å3": {"Pt": 16.0, "Cu": 10.1, "Au": 15.5}}, "ground_state": {"method": "r²SCAN", "program": "our DFT code", "energy_above_hull_meV_per_atom": 55, "magnetic_order": "none"}, "run_times": {"this_property": ["Our DFT code, r²SCAN single point with Bader charges (11 atoms, 600 k-points): 34 s on 16 vCPUs (Intel Xeon)."]}}